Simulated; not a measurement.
{"formula": "Mo3PtN", "space_group": "Pm-3m", "property": "orbital make-up of the electronic states", "method": {"name": "r²SCAN, with Löwdin's projections of the states", "program": "our DFT code", "known_error": "In our tests on 61 crystals, our DFT code and VASP agreed within 0.05 eV on a centre and 1 point on a share nine times in ten, but another choice of orbitals often changes a share by 10 to 60% of itself, and typically moves a centre by 0.1 eV, or by 0.3 for an early metal's d and 0.7 for a metal's p."}, "notes": ["Our DFT code projects the states on free atoms' orbitals, made orthogonal by Löwdin's method, and our own script averages over energy, so counts and shares are approximate.", "A shell's centre is the mean energy of the middle 80% of its filled states, over all its element's atoms, and its marks are the means around their 10% and 90% points. Its count includes its share of the bonds, so a formally empty shell has one too.", "What a shell has below the lowest energy that is counted, as in the 2s bands of N, O and F, is left out, so its count can be short.", "Energies are from the Fermi level, and states are counted down to −12 eV. A shell may have gaps between its marks, so its centre is a mean and needn't be a level. Weight in a distant band can pull a mark far out, and the centre too.", "Densities of states are of both spins, and are converged to about 5%, except beside narrow peaks and in dips. Those at the Fermi level are averaged over about 0.1 eV, so beside a steep edge they take in its tail.", "The rest of the states lies in shells that aren't named, such as most elements' outer s, or in no orbital, as between the atoms. Most metals' empty p shells aren't projected on, so their neighbours' counts and shares take in part of that weight.", "These states are calculated without spin–orbit coupling, which would split Pt 5d."], "values": {"filled_shells": {"Mo 4d": {"electrons_per_atom": 5.0, "centre_eV": -2.91, "lower_mark_eV": -6.8, "upper_mark_eV": -0.5}, "Pt 5d": {"electrons_per_atom": 8.8, "centre_eV": -3.85, "lower_mark_eV": -5.1, "upper_mark_eV": -1.5}, "N 2p": {"electrons_per_atom": 4.0, "centre_eV": -6.9, "lower_mark_eV": -8.6, "upper_mark_eV": -3.7}}, "states_at_the_fermi_level_per_eV_per_atom": 0.73, "mean_states_per_eV_per_atom_in_ranges_from_the_fermi_level": {"−1.5 to 0 eV": 0.75, "−0.3 to 0 eV": 0.84, "0 to 0.3 eV": 0.75, "0 to 1.5 eV": 0.65}, "shares_at_the_fermi_level_percent": {"Mo 4d": 80, "Pt 5d": 10, "N 2p": 3, "the rest": 7}, "states_at_the_fermi_level_per_eV_per_atom_of_its_element": {"Mo 4d": 0.96, "Pt 5d": 0.37, "N 2p": 0.13}}, "structure": {"cell": {"a": 4.079}, "sites": [["Mo", "3c", 0, 0.5, 0.5], ["Pt", "1a", 0, 0, 0], ["N", "1b", 0.5, 0.5, 0.5]], "relaxed_in": "r²SCAN", "starting_structure": "a calculated one from the Open Quantum Materials Database"}, "ground_state": {"method": "r²SCAN", "program": "our DFT code", "energy_above_hull_meV_per_atom": 65, "magnetic_order": "none"}, "notes_on_the_results": {"notes": ["Within 1.5 eV of the Fermi level the density of states, per eV and atom and averaged over about 0.1 eV, is highest (0.89) at −0.25 eV. Within 1.5 eV of the Fermi level it is lowest (0.52) at +0.95 eV."]}, "run_times": {"this_property": ["Our DFT code, r²SCAN single point with density of states (5 atoms, 9×9×9 k-mesh, 16×16×16 k-mesh for the density of states): 14 s on 4 vCPUs (AMD EPYC)."]}}